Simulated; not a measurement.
{"material": "amorphous Si₄₆N₃₄C₂₀ at 2.736 g/cm³", "nominal_atomic_percent": {"C": 20.0, "N": 34.0, "Si": 46.0}, "how_its_cells_were_made": "Learned potentials (NEPs) cooled 6 melts of about 100 atoms (starting temperature 4000 to 4600 K) at 8.7 to 160 K/ps, at the stated density. Of several coolings of each, the amorphous one of lowest energy was annealed by the learned potential PET-MAD. The amorphous ones were 6 from the NEP fitted to PBEsol. VASP, in r²SCAN+rVV10 without spin, then relaxed each glass's atoms at 0 K. Springs hindered gas molecules from forming while it was hot. The density is an input. So fast a quench leaves far more dangling bonds than a real film has, and the composition may really crystallise or unmix.", "cell": "Number 5 of 6. One cell's values scatter about the glass's.", "atoms_in_the_cell": {"C": 20, "N": 34, "Si": 46}, "structure": {"method": "A learned potential's quench, last relaxed in r²SCAN+rVV10 by our DFT code.", "cubic_cell_side_angstrom": 10.682, "positions_angstrom": {"C": [[9.35, 0.86, 4.81], [2.06, 8.58, 9.79], [5.52, 6.3, 2.21], [5.85, 10.21, 7.22], [1.44, 10.16, 3.93], [3.74, 1.49, 3.57], [3.02, 7.06, 1.76], [9.05, 1.9, 1.59], [9.51, 9.43, 10.05], [1.81, 3.17, 8.57], [8.37, 7.12, 0.6], [8.07, 7.63, 7.95], [3.25, 4.26, 2.69], [0.31, 5.55, 2.87], [0.2, 8.21, 1.5], [5.93, 3.88, 4.09], [4.62, 9.21, 3.92], [2.85, 9.12, 6.64], [0.99, 0.25, 1.0], [2.9, 6.14, 7.9]], "N": [[6.01, 5.4, 8.58], [6.88, 8.97, 1.69], [9.63, 6.41, 5.65], [8.0, 6.3, 3.46], [3.44, 2.03, 0.44], [3.06, 0.43, 9.33], [7.96, 4.54, 1.72], [4.96, 7.61, 10.34], [8.62, 10.32, 7.31], [6.75, 0.71, 3.22], [3.3, 3.79, 5.75], [7.4, 3.27, 9.84], [1.05, 3.3, 1.01], [8.77, 3.69, 5.32], [10.58, 7.14, 8.5], [9.67, 2.33, 7.6], [6.94, 2.44, 6.52], [7.0, 5.78, 5.96], [1.41, 1.72, 5.93], [1.25, 5.79, 10.53], [9.29, 9.95, 2.59], [3.57, 9.92, 1.37], [0.66, 0.18, 8.19], [4.06, 6.38, 4.85], [0.73, 4.79, 6.14], [7.82, 8.65, 5.44], [1.62, 7.26, 5.21], [4.52, 4.79, 10.47], [4.96, 2.53, 8.62], [10.47, 8.93, 6.07], [9.8, 3.74, 10.13], [0.78, 2.32, 3.22], [8.7, 4.85, 7.8], [4.17, 1.13, 6.29]], "Si": [[3.09, 2.07, 5.37], [1.19, 6.68, 1.55], [1.32, 3.89, 2.6], [3.06, 7.15, 6.23], [9.11, 9.89, 5.65], [0.57, 1.2, 4.5], [2.75, 0.45, 0.4], [4.28, 7.32, 3.35], [8.82, 3.48, 8.78], [9.01, 5.9, 2.08], [2.24, 9.9, 8.41], [7.34, 5.95, 7.66], [7.05, 3.99, 5.54], [3.3, 10.35, 3.16], [8.48, 3.29, 0.63], [3.4, 2.16, 9.34], [9.82, 7.58, 7.02], [0.56, 9.33, 0.07], [3.86, 2.62, 2.01], [5.8, 3.85, 9.45], [8.81, 8.87, 1.27], [1.38, 8.98, 5.41], [4.42, 10.06, 6.14], [9.09, 7.65, 9.54], [6.11, 9.81, 2.96], [0.18, 1.87, 1.54], [5.61, 1.43, 7.26], [0.38, 9.75, 2.47], [4.61, 6.15, 9.32], [0.81, 4.08, 10.22], [7.28, 9.18, 7.17], [6.78, 5.13, 2.87], [1.51, 6.87, 9.15], [2.23, 4.42, 7.09], [3.49, 8.36, 0.46], [4.03, 5.47, 1.42], [7.98, 6.91, 5.03], [0.74, 1.86, 7.58], [8.67, 2.11, 6.1], [9.67, 4.72, 6.35], [0.53, 6.02, 4.79], [5.61, 2.1, 3.29], [6.38, 7.44, 0.93], [9.73, 10.43, 8.56], [8.55, 0.85, 2.95], [4.12, 4.64, 4.44]]}}, "density": {"method": "It's an input.", "g_per_cm3": 2.74}, "pressure": {"method": "The static pressure at that density, in r²SCAN+rVV10 by our DFT code.", "known_error": "It was within 1.5 GPa of VASP's in 19 films. It depends on the quench, and isn't a prediction of a deposited film's stress.", "caution": "Some of these results are doubtful; see the notes after them.", "gpa": -11.9, "notes_on_the_results": {"caution": ["At this density the quenched network is strongly stretched, so the values below aren't those of a film that is free of stress."]}}, "thermal_conductivity": {"method": "Calculated by the harmonic theory of Allen and Feldman, in r²SCAN+rVV10 without spin, by our plane-wave PAW DFT code. That relaxed the cell's atoms again at its volume, to 0.003 eV/Å, and found its force constants by perturbation theory, at 500 eV and the k-point (¼, ¼, ¼). They were interpolated to 4×4×4 wavevectors, with the long-ranged forces of the Born charges. A mode's diffusivity sums its couplings to the others by the heat flux, and we gave that sum's delta function a Gaussian's standard deviation of 1.8 meV, which is four spacings of the lower half of the modes. The modes have Bose–Einstein statistics, and the structure is frozen at every temperature. Anharmonicity, the long free paths of sound waves, any electrons' heat and a film's interfaces are left out.", "known_error": "It failed its check, and can read far too low. For 17 films of silicon nitride, silicon and carbon at room temperature, it gave a median 0.7 of the measured value, and 0.4 to 1.0 for eight in ten. It told them apart no better than one constant does. Hydrogenated silicon came out at a third of the measured value, and a bulk diamond-like carbon at under a tenth. Three carbon films read 0.8 to 1.5 at room temperature, and 0.4 to 0.9 at 100 K.", "cautions": ["Some of these results are doubtful; see the notes after them."], "at_300_k_w_per_m_k": 1.3, "along_x_y_and_z_at_300_k_w_per_m_k": [1.25, 1.44, 1.2], "by_temperature_w_per_m_k": {"100 K": 0.48, "150 K": 0.778, "200 K": 1.01, "250 K": 1.17, "300 K": 1.3, "400 K": 1.46, "500 K": 1.55, "600 K": 1.61}, "notes_on_the_results": {"cautions": ["In this cell, halving or doubling the Gaussian changes the value at 100 K by 22%."]}}, "dielectric_response": {"method": "Perturbation theory in r²SCAN+rVV10 by our DFT code, on a shifted 2×2×2 mesh, with the ions' part from the harmonic modes at Γ. One soft mode can dominate that part in a cell.", "known_error": "These weren't checked against measurements, and defect levels in a quenched cell's gap can inflate them. In 16 cells the electronic constant was a median 7% above that of a method in VASP, and the static one 11%.", "electronic_dielectric_constant": 5.42, "static_dielectric_constant": 10.5, "mean_born_charges_e": {"C": -2.38, "N": -2.71, "Si": 3.04}}, "run_times": ["r²SCAN+rVV10 relaxation, perturbation theory with a field and Allen–Feldman sums in our DFT code (100 atoms): 626 s on 16 vCPUs (AMD EPYC)."]}